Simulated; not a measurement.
{"formula": "Zr6NiAl2", "space_group": "P-62m", "property": "electric field gradients and quadrupole couplings", "method": {"name": "r²SCAN", "program": "our DFT code", "known_error": "In our tests on 74 crystals, 83 quadrupole couplings of various elements lay typically 10% from the measured ones, and within 25% four times in five, though small ones can be far off."}, "notes": ["The gradients are for atoms at rest. Vzz is the tensor's principal value of largest size. A coupling is the size of eQVzz/h, for the isotope's tabulated quadrupole moment Q (Stone, IAEA, INDC(NDS)-0833, 2021). A site's number counts its element's sites in the structure's order.", "The gradient at Ni is less sure than the known error says. In our repeats of gradients over 0.3 × 10²¹ V/m² that passed our other checks, our DFT code's and VASP's sizes differed by over a quarter at 17 of 48 sites of Ni and 12 of 44 of Ir, against 4% of all others."], "caution": "Some of these results are doubtful; see the notes after them.", "structure": {"cell": {"a": 7.92, "c": 3.363}, "sites": [["Zr", "3f", 0.4023, 0, 0], ["Zr", "3g", 0.7471, 0, 0.5], ["Ni", "1a", 0, 0, 0], ["Al", "2d", "1/3", "2/3", 0.5]], "relaxed_in": "r²SCAN", "starting_structure": "a calculated one from the Materials Project"}, "values": {"sites": {"Zr1": {"Vzz_1e21_V_per_m2": -8.18, "asymmetry": 0.19, "isotope": "91Zr", "quadrupole_coupling_size_MHz": 34.8, "highest_NQR_line_MHz": 10.4}, "Zr2": {"Vzz_1e21_V_per_m2": -0.17, "asymmetry": 0.86, "isotope": "91Zr", "quadrupole_coupling_size_MHz": 0.734, "highest_NQR_line_MHz": 0.199}, "Ni": {"Vzz_1e21_V_per_m2": 9.08, "asymmetry": 0.0, "isotope": "61Ni", "quadrupole_coupling_size_MHz": 35.6, "highest_NQR_line_MHz": 17.8}, "Al": {"Vzz_1e21_V_per_m2": 3.02, "asymmetry": 0.0, "Vzz_axis": "along c", "isotope": "27Al", "quadrupole_coupling_size_MHz": 10.7, "highest_NQR_line_MHz": 3.21}}}, "ground_state": {"method": "r²SCAN", "program": "our DFT code", "energy_above_hull_meV_per_atom": 6, "magnetic_order": "none"}, "notes_on_the_results": {"notes": ["By Löwdin's projections, Al's p orbital along the axis of Vzz holds 0.72 electrons, and the two across it 0.92 each on average. These counts move charge from anions to cations, so they compare only between sites with like neighbours, and to about 0.03 electron. In our tests an imbalance of under 0.2 electron followed the gradient poorly.", "At Zr1, Zr2 and Ni, a coarser mesh of k-points may change the gradient by up to a quarter, or by 0.04 × 10²¹ V/m² where it is small.", "Where the asymmetry is near 1, Vzz's sign and axis say little."]}, "run_times": {"this_property": ["Our DFT code, r²SCAN single point with electric field gradients (9 atoms, 2,904 k-points): 25 s on 16 vCPUs (AMD EPYC).", "Our DFT code, r²SCAN single point with electric field gradients (9 atoms, 1,216 k-points): 35 s on 4 vCPUs (AMD EPYC).", "Our DFT code, r²SCAN single point (9 atoms, 735 k-points): 29 s on 4 vCPUs (AMD EPYC).", "Together these used 11 vCPU-minutes."]}}